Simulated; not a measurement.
{"formula": "La2Au3Ge", "space_group": "Fmmm", "property": "plasma frequency and Fermi velocity", "method": {"name": "r²SCAN", "program": "The DFT code and BoltzTraP2 26.3.1", "known_error": "In our tests on 28 metals, its plasma frequencies missed the measured ones by 13% in the median and were mostly too high, most of all in the magnets Fe and FeSn, at 1.7 and 2.6 times the measured."}, "notes": ["BoltzTraP2 interpolated the bands from 6503 irreducible k-points. The sums over the Fermi surface are at 300 K, without spin–orbit coupling. The plasma frequency is Drude's, unscreened. All electrons are taken to have one mean free path λ, which isn't calculated. Correlations that make electrons heavier are left out."], "structure": {"cell": {"a": 7.774, "b": 9.267, "c": 16.074}, "sites": [["La", "8f", 0.25, 0.25, 0.25], ["La", "8g", 0.2368, 0, 0], ["Au", "8i", 0, 0, 0.1725], ["Au", "16m", 0, 0.2412, 0.4143], ["Ge", "8i", 0, 0, 0.3353]], "relaxed_in": "r²SCAN", "starting_structure": "a calculated one from the Alexandria database"}, "values": {"plasma_frequency_eV": 2.91, "rms_fermi_velocity_1e5_m_per_s": 3.71, "resistivity_times_mean_free_path_1e-16_ohm_m2": 25.5, "lowest_plasma_frequency_eV": 2.49, "highest_plasma_frequency_eV": 3.14, "resistivity_times_mean_free_path_along_best_axis_1e-16_ohm_m2": 24.0, "resistivity_times_mean_free_path_along_worst_axis_1e-16_ohm_m2": 27.6}, "ground_state": {"method": "r²SCAN", "program": "dft", "energy_above_hull_meV_per_atom": 18, "magnetic_order": "none"}, "notes_on_the_results": {"notes": ["The plasma frequency is 3.14 eV along c, 3.04 along b and 2.49 along a, with a root mean square of 2.91. On their own k-mesh, these sums have 0.57 states per eV and atom at the Fermi level.", "The resistivity times λ is 24.0 × 10⁻¹⁶ Ω m² along b, 25.2 along c and 27.6 along a, with a harmonic mean of 25.5."]}, "run_times": {"this_property": ["r²SCAN single point with band energies, 19 runs (12 atoms, 189 k-points): from 14 s (bands at 56 k-points) to 80 s (bands at 929 k-points) on 16 vCPUs, summing to 17 min.", "BoltzTraP2, band interpolation and Boltzmann transport, 5 runs (12 atoms, 7 bands): from 4 s (56 irreducible k-points) to 35 s (2,293 irreducible k-points) on 4 vCPUs (AMD EPYC), summing to 54 s.", "BoltzTraP2, band interpolation and Boltzmann transport (12 atoms, 7 bands, 6,503 irreducible k-points): 2.5 min on 32 vCPUs (AMD EPYC).", "Together these used 6.0 vCPU-hours."]}}